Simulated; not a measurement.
{"formula": "Na3Sm2TmSe6", "space_group": "C2/m", "property": "relaxed structure and formation energy", "method": {"name": "r²SCAN+rVV10", "program": "our DFT code"}, "notes": ["A learned potential took the relaxation's first steps, and DFT finished it. No distortion of lower symmetry was looked for, except any that an order of spins or orbitals brings, so the crystal may be unstable against one.", "The hull is built from a list of measured and predicted phases of these elements, in the same method. Most of those were relaxed by a learned potential and then loosely by DFT, which in a few left the potential's cell as it was.", "A label such as Na1 counts that element's sites, in the structure's order.", "The formation energy is relative to bcc Na, rhombohedral Sm, hcp Tm (taken without spin, though weak 5d moments would lower that metal by about 25 meV per atom in r²SCAN with 4f frozen) and trigonal Se.", "Our list of phases has no other structure of this formula, so none was compared.", "Sm and Tm are calculated as trivalent, with their 4f electrons held in the core, so those moments and levels are left out. Their PAW files are pslibrary's, regenerated with an added f projector that was set by agreement with VASP.", "Holding 4f in the core leaves false steps in formation energy from one lanthanide to the next. The energy above the hull mostly cancels these steps. A frozen 4f shell overstates the lanthanides' contraction. In our r²SCAN tests against measured cells, insulators' volumes were typically 2% too large with Pr or Nd and 1 to 2% too small with Dy to Tm, against 0.5% too large with Y, La or Lu. Sm's empty 4f level may really lie below the conduction band, and narrow the gap. Tm's empty 4f level may really lie below the conduction band, and narrow the gap.", "The gap in r²SCAN+rVV10 is usually too narrow, unless a real 4f level lies inside it."], "structure": {"cell": {"a": 7.177, "b": 12.431, "c": 7.275, "beta": 109.22}, "sites": [["Na", "2a", 0, 0, 0], ["Na", "4g", 0, 0.3318, 0], ["Sm", "4h", 0, 0.1664, 0.5], ["Tm", "2d", 0, 0.5, 0.5], ["Se", "4i", 0.2534, 0, 0.7345], ["Se", "8j", 0.2408, 0.3374, 0.7349]], "relaxed_in": "r²SCAN+rVV10", "before_relaxation": {"source": "a calculated one from the Alexandria database", "space_group": "C2/m", "cell": {"a": 7.252, "b": 12.561, "c": 7.421, "beta": 109.04}, "sites": [["Na", "2a", 0, 0, 0], ["Na", "4g", 0, 0.3323, 0], ["Sm", "4h", 0, 0.1665, 0.5], ["Tm", "2d", 0, 0.5, 0.5], ["Se", "4i", 0.2519, 0, 0.7308], ["Se", "8j", 0.2398, 0.3373, 0.7315]]}}, "values": {"formation_energy_eV_per_atom": -1.979, "energy_above_hull_meV_per_atom": 3, "band_gap_eV": 2.13, "gap_is_direct": false, "least_direct_gap_eV": 2.57, "density_g_per_cm3": 5.49, "volume_Å3_per_atom": 25.53, "magnetic_order_without_4f_moments": "none", "dimensions_of_bonding": 3, "is_polar": false, "nearest_neighbours_Å": {"Tm–Se": 2.83, "Sm–Se": 2.91, "Na–Se": 2.98}, "neighbours": {"Na1": "6 Se (4 at 2.98 and 2 at 3.06 Å) [NaSe₆ octahedron, angles 85 to 95°]", "Na2": "6 Se (2 at 2.98, 2 at 3.00 and 2 at 3.04 Å) [NaSe₆ octahedron, angles 85 to 94°]", "Sm": "6 Se at 2.91 Å [SmSe₆ octahedron, angles 86 to 92°]", "Tm": "6 Se (2 at 2.83 and 4 at 2.84 Å) [TmSe₆ octahedron]", "Se1": "1 Tm at 2.83 Å, 2 Sm at 2.91 Å and 3 Na (2 at 3.00 and 1 at 3.06 Å)", "Se2": "1 Tm at 2.84 Å, 2 Sm at 2.91 Å and 3 Na (2 at 2.98 and 1 at 3.04 Å)"}, "lowest_mixture_of_other_formulas": [{"formula": "NaSmSe2", "space_group": "R-3m", "share_of_atoms": 0.667, "formation_energy_eV_per_atom": -1.978, "structure_is_from": "the Materials Project"}, {"formula": "NaTmSe2", "space_group": "R-3m", "share_of_atoms": 0.333, "formation_energy_eV_per_atom": -1.99, "structure_is_by_analogy": true}], "energy_above_that_mixture_meV_per_atom": 3}, "notes_on_the_results": {"notes": ["Through its 6 Se, each Na shares edges with 6 Na, 4 Sm and 2 Tm, and corners with 4 Sm and 2 Tm. Through its 6 Se, Sm shares edges with 6 Na, 3 Sm and 3 Tm, and corners with 6 Na. Through its 6 Se, Tm shares edges with 6 Na and 6 Sm, and corners with 6 Na.", "No moments survive from a start with parallel spins.", "The band gap is indirect, from Γ to the zone-boundary point k = (0.5, 0.5, −0.5). The least direct gap lies at the zone-boundary point k = (0.5, 0.5, −0.5). Here k is in the reciprocal axes of the conventional cell."], "on_the_method": {"known_error": "On compounds with a large volume per atom in our tests, it missed measured formation enthalpies by 0.06 eV per atom and volumes by 1.7% on average. Its competing phases and elements may have used any of our builds. Put on one zero, their energies agreed within 0.13 meV per atom in nine of ten, but about one magnetic run in fifty ended in another state."}}, "run_times": {"relaxation_and_ground_state": ["The learned potential PET-OMat, first guess at the structure, which DFT may not use (12 atoms): 9 s on 4 vCPUs (Intel Xeon).", "Our DFT code, r²SCAN+rVV10 single point (12 atoms, 40 k-points, spin-polarised): 21 s on 4 vCPUs (Intel Xeon).", "Our DFT code, r²SCAN+rVV10 single point (12 atoms, 135 k-points): 12 s on 16 vCPUs (Intel Xeon).", "Our DFT code, r²SCAN+rVV10 relaxation (12 atoms, 40 k-points, 5 steps): 6 s on 16 vCPUs (AMD EPYC).", "Our DFT code, r²SCAN+rVV10 single point with band energies, 2 runs (12 atoms, 36 k-points): 6 s (bands at 79 k-points) and 9 s (bands at 48 k-points) on 16 vCPUs.", "Our DFT code, r²SCAN+rVV10 single point with band energies (12 atoms, 36 k-points, bands at 15 k-points): 18 s on 4 vCPUs (Intel Xeon).", "Together these used 12 vCPU-minutes."]}}